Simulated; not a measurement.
{"formula": "HfVGe", "space_group": "P4/nmm", "property": "orbital make-up of the electronic states", "method": {"name": "r²SCAN, with Löwdin's projections of the states", "program": "our DFT code", "known_error": "In our tests on 61 crystals, our DFT code and VASP agreed within 0.05 eV on a centre and 1 point on a share nine times in ten, but another choice of orbitals often changes a share by 10 to 60% of itself, and typically moves a centre by 0.1 eV, or by 0.3 for an early metal's d and 0.7 for a metal's p."}, "notes": ["Our DFT code projects the states on free atoms' orbitals, made orthogonal by Löwdin's method, and our own script averages over energy, so counts and shares are approximate.", "A shell's centre is the mean energy of the middle 80% of its filled states, over all its element's atoms, and its marks are the means around their 10% and 90% points. Its count includes its share of the bonds, so a formally empty shell has one too.", "Energies are from the Fermi level, and states are counted down to −17 eV. A shell may have gaps between its marks, so its centre is a mean and needn't be a level. Weight in a distant band can pull a mark far out, and the centre too.", "Densities of states are of both spins, and are converged to about 5%, except beside narrow peaks and in dips. Those at the Fermi level are averaged over about 0.1 eV, so beside a steep edge they take in its tail.", "The rest of the states lies in shells that aren't named, such as most elements' outer s, or in no orbital, as between the atoms. Most metals' empty p shells aren't projected on, so their neighbours' counts and shares take in part of that weight.", "These states are calculated without spin–orbit coupling, which would split Hf 5d."], "caution": "The crystal's structure or ground state is in some doubt; see the notes after the results.", "values": {"filled_shells": {"Hf 5d": {"electrons_per_atom": 3.1, "centre_eV": -2.19, "lower_mark_eV": -6.6, "upper_mark_eV": -0.6}, "V 3d": {"electrons_per_atom": 4.0, "centre_eV": -1.65, "lower_mark_eV": -3.8, "upper_mark_eV": -0.5}, "Ge 4s": {"electrons_per_atom": 1.3, "centre_eV": -9.46, "lower_mark_eV": -10.4, "upper_mark_eV": -7.0}, "Ge 4p": {"electrons_per_atom": 3.2, "centre_eV": -3.32, "lower_mark_eV": -5.2, "upper_mark_eV": -1.5}}, "states_at_the_fermi_level_per_eV_per_atom": 0.4, "mean_states_per_eV_per_atom_in_ranges_from_the_fermi_level": {"−1.5 to 0 eV": 0.87, "−0.3 to 0 eV": 0.41, "0 to 0.3 eV": 0.37, "0 to 1.5 eV": 0.62}, "shares_at_the_fermi_level_percent": {"V 3d": 59, "Hf 5d": 34, "Ge 4p": 4, "the rest": 4}, "states_at_the_fermi_level_per_eV_per_atom_of_its_element": {"Hf 5d": 0.41, "V 3d": 0.71, "Ge 4s": 0.003, "Ge 4p": 0.045}}, "structure": {"origin_choice": 2, "cell": {"a": 3.691, "c": 7.26}, "sites": [["Hf", "2c", 0.25, 0.25, 0.3622], ["V", "2a", 0.75, 0.25, 0], ["Ge", "2c", 0.25, 0.25, 0.7495]], "relaxed_in": "r²SCAN", "starting_structure": "a calculated one from the Open Quantum Materials Database"}, "ground_state": {"method": "r²SCAN", "program": "our DFT code", "energy_above_hull_meV_per_atom": 0, "magnetic_order": "antiferromagnetic", "kind_of_order_is_decided_in_this_method": false}, "notes_on_the_results": {"notes": ["Within 1.5 eV of the Fermi level the density of states, per eV and atom and averaged over about 0.1 eV, is highest (1.85) at the lower end of that range. Within 1.5 eV of the Fermi level it is lowest (0.36) at +0.30 eV.", "The remaining notes are on the crystal's structure and ground state.", "The magnetic order is undecided, since the lowest states are too close to rank with confidence. Only some starts reach its moments, and DFT often gives such a metal moments that the real one lacks, so this one's may not be real."]}, "run_times": {"this_property": ["Our DFT code, r²SCAN single point with density of states (12 atoms, 300 k-points, 1,620-point k-mesh for the density of states, spin-polarised): 52 s on 16 vCPUs (Intel Xeon)."]}}